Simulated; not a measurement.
{"formula": "RbUTaS6", "space_group": "P312", "property": "orbital make-up of the electronic states", "method": {"name": "r²SCAN+rVV10, with Löwdin's projections of the states", "program": "our DFT code", "known_error": "In our tests on 61 crystals, our DFT code and VASP agreed within 0.05 eV on a centre and 1 point on a share nine times in ten, but another choice of orbitals often changes a share by 10 to 60% of itself, and typically moves a centre by 0.1 eV, or by 0.3 for an early metal's d and 0.7 for a metal's p."}, "notes": ["Our DFT code projects the states on free atoms' orbitals, made orthogonal by Löwdin's method, and our own script averages over energy, so counts and shares are approximate.", "A shell's centre is the mean energy of the middle 80% of its filled states, over all its element's atoms, and its marks are the means around their 10% and 90% points. Its count includes its share of the bonds, so a formally empty shell has one too.", "Energies are from the valence-band top, and states are counted down to −12 eV, or −17 for Rb 4p, U 6d, Ta 5d and S 3p. A shell may have gaps between its marks, so its centre is a mean and needn't be a level. Weight in a distant band can pull a mark far out, and the centre too.", "In reality the 5f states of U are much changed by spin–orbit coupling and by correlation, which are left out, so their figures are only a rough guide.", "The shares of the highest filled and the lowest empty state are means over any states that are degenerate with them. Those within 0.3 eV can differ, since a flatter band nearby can outweigh that state.", "The rest of the states lies in shells that aren't named, such as most elements' outer s, or in no orbital, as between the atoms. Most metals' empty p shells aren't projected on, so their neighbours' counts and shares take in part of that weight.", "The d shell of U is wide enough to take in part of the neighbours' states, so its weight in the filled states can be too high.", "These states are calculated without spin–orbit coupling, which would split Rb 4p and Ta 5d.", "The remaining notes are on the crystal's structure and ground state.", "The gap in r²SCAN+rVV10 is typically 20 to 30% too narrow, by our tests.", "With spin–orbit coupling a gap in r²SCAN+rVV10 is usually too narrow, so it needn't be nearer the real one than the gap without."], "values": {"filled_shells": {"Rb 4p": {"electrons_per_atom": 6.0, "centre_eV": -9.75, "lower_mark_eV": -9.9, "upper_mark_eV": -9.7}, "U 6d": {"electrons_per_atom": 2.9, "centre_eV": null, "lower_mark_eV": null, "upper_mark_eV": -1.1}, "U 5f": {"electrons_per_atom": 2.8, "centre_eV": -1.02, "lower_mark_eV": -2.6, "upper_mark_eV": -0.4}, "Ta 5d": {"electrons_per_atom": 3.5, "centre_eV": null, "lower_mark_eV": null, "upper_mark_eV": -1.8}, "S 3p": {"electrons_per_atom": 4.4, "centre_eV": -1.85, "lower_mark_eV": -3.5, "upper_mark_eV": -0.4}}, "shares_within_0.3_eV_of_the_valence_band_top_percent": {"S 3p": 88, "U 5f": 7, "U 6d": 1, "Ta 5d": 1, "the rest": 3}, "shares_within_0.3_eV_of_the_conduction_band_bottom_percent": {"U 5f": 82, "Ta 5d": 10, "S 3p": 5, "U 6d": 1, "the rest": 2}, "shares_of_the_highest_filled_state_percent": {"S 3p": 95, "U 5f": 3, "the rest": 2}, "shares_of_the_lowest_empty_state_percent": {"U 5f": 98, "S 3p": 1}}, "structure": {"cell": {"a": 6.466, "c": 7.308}, "sites": [["Rb", "1a", 0, 0, 0], ["U", "1d", "1/3", "2/3", 0.5], ["Ta", "1f", "2/3", "1/3", 0.5], ["S", "6l", 0.3853, 0.0119, 0.3019]], "relaxed_in": "r²SCAN+rVV10", "starting_structure": "a calculated one from the Alexandria database"}, "ground_state": {"method": "r²SCAN+rVV10", "program": "our DFT code", "energy_above_hull_meV_per_atom": 97, "magnetic_order": "none"}, "notes_on_the_results": {"notes": ["Part of U 6d lies far down, among the s bands, which pull its lower mark down to −11.9 eV, and can pull its centre too, which comes out at −4.55 eV, so neither is given as a value.", "Part of Ta 5d lies far down, among the s bands, which pull its lower mark down to −9.6 eV, and can pull its centre too, which comes out at −3.40 eV, so neither is given as a value.", "The highest energy at which Rb 4p holds most of the states is −9.67 eV, and the next band begins 5.40 eV above that."]}, "run_times": {"this_property": ["Our DFT code, r²SCAN+rVV10 single point with density of states (9 atoms, 100 k-points, 800-point k-mesh for the density of states): 27 s on 16 vCPUs (Intel Xeon)."]}}